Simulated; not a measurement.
{"formula": "CrPSe3", "space_group": "P-1", "property": "effective masses", "method": {"name": "r²SCAN+rVV10 without spin–orbit coupling or phonons, as the bare bands' conductivity masses, averaged over each edge's carriers at 300 K", "program": "The DFT code and BoltzTraP2 26.3.1", "known_error": "We have no test on magnets, whose masses depend strongly on the functional."}, "notes": ["A carrier's mass is the harmonic mean over directions.", "The distance to the next band is the least at one k-point, among the states within 0.1 eV of the edge.", "A density-of-states mass is that of one band with both spins which would hold as many carriers.", "The moments are held in their order, which a real crystal may have lost at 300 K. Another order, even of nearly the same energy, can halve or double a heavy mass.", "Coordinates of k are in the reciprocal axes of the conventional cell.", "The remaining notes are on the crystal's structure and ground state.", "Without a U, the gap in r²SCAN+rVV10 of a compound with moments on an open d shell can be several times too narrow.", "r²SCAN+rVV10 can choose the wrong magnetic order, or give one to a crystal that really has none."], "caution": "Some of these results are doubtful; see the notes after them.", "values": {"electron_mass_mₑ": 1.2, "electron_masses_by_direction_mₑ": {"at 12° from [11−1]": 0.85, "at 25° from a": 1.1, "at 18° from b": 2.1}, "electron_mass_within_layers_mₑ": 0.98, "electron_density_of_states_mass_mₑ": 1.3, "effective_density_of_conduction_states_at_300_K_per_cm3": 3.6e+19, "conduction_bottom_at": "near k = (−0.4, 0.39, 0.42)", "distance_to_the_next_conduction_band_of_its_spin_eV": 0.07, "distance_to_the_conduction_bottom_of_the_other_spin_eV": 0.41, "hole_mass_mₑ": 2.1, "hole_masses_by_direction_mₑ": {"at 7° from [01−1]": 0.96, "at 20° from the normal to the bc plane": 3.8, "at 15° from [111]": 9.8}, "hole_mass_within_layers_mₑ": 1.6, "hole_density_of_states_mass_mₑ": 2.4, "effective_density_of_valence_states_at_300_K_per_cm3": 9.2e+19, "valence_top_at": "Γ", "distance_to_the_next_valence_band_of_its_spin_eV": 0.17, "distance_to_the_valence_top_of_the_other_spin_eV": 0.27}, "structure": {"cell": {"a": 6.213, "b": 7.341, "c": 9.872, "alpha": 80, "beta": 89.11, "gamma": 88.53}, "sites": [["Cr", "2i", 0.2427, 0.0675, 0.4084], ["Cr", "2i", 0.243, 0.4003, 0.0775], ["P", "2i", 0.2425, 0.9354, 0.8383], ["P", "2i", 0.2552, 0.6967, 0.7238], ["Se", "2i", 0.0724, 0.7132, 0.0333], ["Se", "2i", 0.0761, 0.1208, 0.6287], ["Se", "2i", 0.079, 0.3848, 0.3171], ["Se", "2i", 0.3791, 0.0629, 0.1615], ["Se", "2i", 0.4313, 0.4452, 0.8367], ["Se", "2i", 0.4319, 0.7617, 0.5208]], "relaxed_in": "r²SCAN+rVV10", "starting_structure": "a calculated one from the Open Quantum Materials Database"}, "ground_state": {"method": "r²SCAN+rVV10", "program": "dft", "energy_above_hull_meV_per_atom": 24, "magnetic_order": "ferromagnetic"}, "notes_on_the_results": {"notes": ["HSE06 puts the valence top near k = (0, 0.22, 0.19), so the holes' masses may differ from these.", "The gap of these bands, 0.32 eV, is well under HSE06's, 0.79, but HSE06 can overstate the gaps of such compounds, so either may be the nearer.", "The real crystal may be a metal, without these band edges.", "The remaining notes are on the crystal's structure and ground state.", "The crystal's relaxation began in space group R-3 with 10 atoms in the primitive cell, and didn't keep that symmetry.", "The gap depends on the magnetic order: on the k-points of the final runs in r²SCAN+rVV10, an order with opposed spins at +18.6 meV per Cr has a gap about 0.5 eV wider than the given order's."]}, "run_times": {"this_property": ["r²SCAN+rVV10 single point with band energies, 6 runs (20 atoms, 90 k-points, spin-polarised): from 43 s (bands at 2 k-points) to 3.9 min (bands at 320 k-points) on 16 vCPUs (Intel Xeon), summing to 13 min.", "BoltzTraP2, band interpolation and Boltzmann transport (20 atoms, 8 bands, 584 irreducible k-points): 7 s on 4 vCPUs (AMD EPYC).", "Together these used 3.5 vCPU-hours."]}}